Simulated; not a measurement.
{"formula": "Er2S3", "space_group": "P2_1/m", "property": "the band gap in LAK, TASK, mTASK or HLE17, semilocal stand-ins for a hybrid", "method": {"name": "a meta-GGA made for gaps, starting from the crystal as relaxed in r²SCAN", "program": "VASP 6.6.1", "settings": {"functional": "TASK"}, "run_in": "TASK", "in_general": "Each meta-GGA is self-consistent on the ground state's structure and magnetic order, without spin–orbit coupling. Against measured gaps, our mean signed errors for s–p semiconductors and for insulators over 4.5 eV were: TASK +0.1 and −0.5 eV, mTASK +0.4 and +0.5, LAK −0.2 and −2.4, HLE17 −0.3 and −1.7, and r²SCAN −0.6 and −2.5. All were low for oxides with empty d shells, and TASK averaged −0.7 in oxides and fluorides. VASP gives the levels, and our own scripts find the band edges. Any check in GPAW calls Libxc through a wrapper of our own for LAK and HLE17, and makes some of its PAW files afresh.", "caveats": ["Our PAW files hold the 4f electrons of Er in the core, as those of a trivalent ion, so its 4f moments and levels are left out unless a method treats that shell by name."]}, "values": {"band_gap_in_TASK_in_eV": 2.56, "excess_of_the_least_direct_gap_over_the_band_gap_in_TASK_in_eV": 0}, "structure": {"cell": {"a": 10.077, "b": 3.975, "c": 17.489, "beta": 98.64}, "sites": [["Er", "2e", 0.0131, 0.25, 0.1006], ["Er", "2e", 0.3112, 0.25, 0.4797], ["Er", "2e", 0.3124, 0.25, 0.7793], ["Er", "2e", 0.3758, 0.25, 0.0701], ["Er", "2e", 0.6699, 0.25, 0.7183], ["Er", "2e", 0.9515, 0.25, 0.3852], ["S", "2e", 0.1328, 0.25, 0.969], ["S", "2e", 0.1815, 0.25, 0.3187], ["S", "2e", 0.2309, 0.25, 0.6273], ["S", "2e", 0.4477, 0.25, 0.9247], ["S", "2e", 0.4928, 0.25, 0.2322], ["S", "2e", 0.5485, 0.25, 0.5759], ["S", "2e", 0.7898, 0.25, 0.8681], ["S", "2e", 0.8624, 0.25, 0.2174], ["S", "2e", 0.8844, 0.25, 0.5323]], "relaxed_in": "r²SCAN", "starting_structure": "a measured one from the Crystallography Open Database"}, "notes_on_the_results": {"notes": ["Band gap in TASK, by VASP, on the structure that r²SCAN gave: 2.56 eV, direct, at Γ.", "Band gap in r²SCAN itself, by our DFT code in the ground state: 1.81 eV, direct, at Γ."]}, "run_times": {"this_calculation": ["VASP, TASK ground state and band-edge search (30 atoms, 16 k-points): 17 min on 16 vCPUs (AMD EPYC)."]}}